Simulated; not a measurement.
{"material": "amorphous Sb₅₀S₅₀", "nominal_atomic_percent": {"S": 50.0, "Sb": 50.0}, "how_its_cells_were_made": "A learned potential (a NEP) cooled 6 melts of about 100 atoms (starting temperature 1200 K) at 0.7 K/ps, under 0.3 GPa, and another, PET-MAD, annealed them. VASP, in r²SCAN+rVV10 without spin, then relaxed each glass's atoms and volume at 0 K. The melts were cooled under a load, which was chosen to bring six trial glasses near their measured densities. So fast a quench leaves more disorder than a real glass has, and the composition may really crystallise or unmix.", "cell": "Number 3 of 6. One cell's values scatter about the glass's.", "atoms_in_the_cell": {"S": 50, "Sb": 50}, "structure": {"method": "A learned potential's quench, last relaxed in r²SCAN+rVV10 by our DFT code.", "cubic_cell_side_angstrom": 14.073, "positions_angstrom": {"S": [[12.82, 8.89, 9.23], [5.29, 4.86, 11.56], [14.0, 7.81, 6.0], [4.67, 3.6, 5.97], [4.89, 10.77, 9.35], [6.83, 13.4, 11.81], [7.81, 13.26, 1.48], [5.29, 13.29, 4.44], [12.45, 1.87, 3.46], [7.81, 12.7, 8.27], [6.03, 10.42, 2.4], [1.67, 13.6, 4.06], [2.49, 6.1, 4.08], [10.02, 12.65, 11.12], [1.22, 6.44, 9.31], [6.42, 2.43, 14.04], [13.73, 7.33, 12.67], [13.26, 10.66, 4.24], [7.14, 7.26, 4.39], [6.2, 2.02, 9.41], [3.02, 10.79, 6.0], [9.31, 9.35, 8.81], [13.87, 7.55, 2.24], [13.07, 12.71, 13.36], [12.23, 4.77, 10.67], [8.93, 4.37, 12.6], [9.5, 9.93, 3.05], [8.56, 4.0, 6.61], [0.86, 2.44, 5.71], [1.12, 3.0, 9.27], [3.65, 1.46, 11.82], [4.89, 8.65, 13.0], [12.49, 4.97, 4.67], [11.63, 9.14, 0.5], [4.03, 13.8, 1.09], [6.58, 10.17, 6.0], [10.38, 7.79, 11.69], [8.4, 5.2, 9.67], [7.15, 3.45, 3.51], [3.75, 3.07, 2.5], [3.23, 0.34, 7.5], [8.31, 10.22, 13.5], [9.16, 0.85, 4.7], [5.66, 5.82, 1.09], [2.33, 6.19, 0.2], [10.16, 7.3, 6.24], [9.78, 2.39, 1.29], [9.92, 6.26, 2.5], [13.1, 2.42, 13.89], [11.69, 12.55, 7.49]], "Sb": [[7.45, 11.98, 3.68], [12.25, 12.66, 9.84], [11.64, 7.25, 4.15], [6.4, 11.67, 0.18], [4.64, 4.86, 8.06], [5.07, 8.57, 4.83], [1.51, 0.09, 12.08], [1.49, 10.75, 7.95], [1.41, 10.1, 0.1], [7.32, 5.92, 7.56], [8.11, 4.15, 0.9], [5.07, 11.91, 7.03], [5.7, 1.41, 2.17], [1.12, 13.63, 8.4], [0.26, 13.03, 1.51], [1.09, 5.43, 2.28], [7.39, 6.11, 11.73], [13.41, 0.31, 6.21], [8.15, 7.95, 2.21], [8.3, 1.02, 8.52], [3.14, 11.85, 12.72], [3.28, 7.69, 11.31], [10.16, 11.01, 0.86], [7.22, 2.12, 5.71], [4.41, 4.19, 13.83], [4.93, 0.13, 10.26], [1.55, 10.01, 11.24], [12.28, 1.49, 10.21], [5.28, 8.34, 9.3], [3.49, 12.3, 3.01], [12.94, 10.03, 6.77], [12.4, 4.83, 7.16], [0.92, 8.93, 4.03], [11.52, 2.05, 7.45], [12.48, 9.38, 12.21], [11.51, 0.55, 13.93], [10.21, 2.89, 3.7], [3.65, 7.43, 7.14], [2.98, 1.38, 5.18], [1.23, 4.6, 7.39], [4.98, 4.95, 3.66], [0.71, 4.75, 10.95], [9.93, 9.71, 6.51], [11.78, 13.76, 2.64], [10.93, 7.36, 9.19], [9.54, 1.08, 11.21], [1.21, 1.5, 0.53], [3.57, 8.24, 0.93], [11.65, 5.91, 12.79], [7.74, 11.53, 10.46]]}}, "density": {"method": "The volume that VASP's r²SCAN+rVV10 gave after the learned potential's quench.", "known_error": "It was about 4% under the measured density in 32 chalcogenide glasses and films.", "g_per_cm3": 4.58}, "thermal_conductivity": {"method": "Calculated by the harmonic theory of Allen and Feldman, in r²SCAN+rVV10 without spin, by our plane-wave PAW DFT code. That relaxed the cell's atoms again at its volume, to 0.003 eV/Å, and found its force constants by perturbation theory, at 300 eV and Γ. They were interpolated to 4×4×4 wavevectors, with the long-ranged forces of the Born charges. A mode's diffusivity sums its couplings to the others by the heat flux, and we gave that sum's delta function a Gaussian's standard deviation of 0.45 meV, which is four spacings of the lower half of the modes. The modes have Bose–Einstein statistics, and the structure is frozen at every temperature. Anharmonicity, the long free paths of sound waves, any electrons' heat and a film's interfaces are left out.", "known_error": "It usually reads low, and it failed its check on changes. For about 35 chalcogenide glasses and films at room temperature, it gave a median of about 0.75 of the measured value, and 0.6 to 1.15 for eight in ten. Most bulk selenides read about 0.7, as did Ge₂Sb₂Te₅, the best-measured film, while one laboratory's films and two Te-rich glasses mostly read high. It followed the changes among bulk Ge–Ga–Se glasses, but among like tellurides it did worse than assuming none. Other temperatures are unchecked, and many such glasses soften or crystallise below 600 K.", "at_300_k_w_per_m_k": 0.196, "along_x_y_and_z_at_300_k_w_per_m_k": [0.204, 0.178, 0.207], "by_temperature_w_per_m_k": {"100 K": 0.159, "150 K": 0.179, "200 K": 0.188, "250 K": 0.193, "300 K": 0.196, "400 K": 0.2, "500 K": 0.201, "600 K": 0.202}}, "dielectric_response": {"method": "Perturbation theory in r²SCAN+rVV10 by our DFT code, on one shifted k-point, with the ions' part from the harmonic modes at Γ. One soft mode can dominate that part in a cell.", "known_error": "These weren't checked against measurements, and defect levels in a quenched cell's gap can inflate them. In 99 chalcogenide cells the electronic constant was a median 6% above that of a method in VASP, and the static one 9%. In this cell, the program warned that the k-points may be too few for this response.", "electronic_dielectric_constant": 11.3, "static_dielectric_constant": 26.3, "mean_born_charges_e": {"S": -2.46, "Sb": 2.46}}, "run_times": ["r²SCAN+rVV10 relaxation, perturbation theory with a field and Allen–Feldman sums in our DFT code (100 atoms): 651 s on 16 vCPUs (AMD EPYC)."]}